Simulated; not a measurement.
{"formula": "CsHgCo2Br8", "space_group": "R-3", "property": "band gap", "method": {"name": "HSE06, without phonons or spin–orbit coupling", "program": "dft", "known_error": "In our tests HSE06 left no gap in two magnets that are measured to have one of about 1 eV or more."}, "notes": ["The calculation keeps the crystal's symmetry, so it could miss a gap that needs orbitals or charges to order, or atoms to pair.", "The remaining notes are on the crystal's structure and ground state.", "r²SCAN+U+rVV10 can choose the wrong magnetic order, or give one to a crystal that really has none."], "caution": "The crystal's structure or ground state is in some doubt; see the notes after the results.", "structure": {"cell": {"a": 6.658, "c": 28.684}, "sites": [["Cs", "3a", 0, 0, 0], ["Hg", "3b", 0, 0, 0.5], ["Co", "6c", 0, 0, 0.2485], ["Br", "6c", 0, 0, 0.3311], ["Br", "18f", -0.0179, 0.3315, 0.4434]], "relaxed_in": "r²SCAN+U+rVV10 (U = 2.3 eV on Co)", "starting_structure": "a calculated one from the Alexandria database"}, "values": {"band_gap_eV": 0.0, "sizes_of_the_largest_moments_within_atomic_spheres_μB": {"Co": 2.67, "Br": 0.18}}, "ground_state": {"method": "r²SCAN+U+rVV10", "program": "dft", "energy_above_hull_meV_per_atom": 95, "band_gap_eV": 0.0, "band_gap_with_spin_orbit_eV": 0.0, "magnetic_order": "antiferromagnetic"}, "notes_on_the_results": {"notes": ["The bands touch, cross or nearly do, so any gap is under 0.05 eV.", "The band edges aren't followed once the gap has closed, so how far the bands overlap or have crossed is unknown.", "The remaining notes are on the crystal's structure and ground state.", "The ground state's Fermi level lies about 0.1 eV below a gap of about 2.2 eV, with 2 holes between them for every 24 atoms.", "The crystal comes out as a metal with its U, which suits insulators: a U favours moments, and an order of charges or orbitals that would open a gap can be missed."]}, "run_times": {"this_property": ["HSE06 single point with band energies, 2 runs (24 atoms, 12 k-points, bands at 13 k-points, spin-polarised): 3.2 to 3.6 min each on 32 vCPUs (Intel Xeon).", "PBEsol+U single point, 2 runs (24 atoms, 6 k-points, spin-polarised): 14 to 16 s each on 4 vCPUs (Intel Xeon).", "PBEsol+U search for the lowest filling of the orbitals (24 atoms, 6 k-points, spin-polarised, light settings): 2.5 min on 4 vCPUs (Intel Xeon).", "Together these used 3.8 vCPU-hours."]}}